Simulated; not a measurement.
{"formula": "LaY2Co2", "space_group": "C2/c", "property": "magnetocrystalline anisotropy and orbital moments", "method": {"name": "r²SCAN with spin–orbit coupling, in the projected form, by second variation, summed by tetrahedra, without the spins' canting", "program": "dft", "known_error": "On 20 ferromagnetic metals in our tests, given their measured structures and orders, it had the measured easy direction for 16 and the anisotropy constant within a factor of two for 10, but another order can reverse its sign. r²SCAN has no unique form for spins that can tilt. On 60 random magnets with small cells, in the DFT code but with smearing, older PAW data and coarser k-meshes, the spin–orbit part in its multicollinear form, which we trust less, differed from the projected form's by a median of 21%, and had the other sign for 6."}, "notes": ["The anisotropy is for 0 K, and includes the dipolar energy. We haven't tested the orbital moments against measurements.", "The remaining notes are on the crystal's structure and ground state.", "r²SCAN puts the magnetic metals Cr, Fe and Co too low in energy beside many of their compounds, so one that has been made can seem unstable, most of all where that element is among its competing phases.", "r²SCAN can give a metal moments that are too large, or that the real one lacks, and can choose the wrong order."], "structure": {"cell": {"a": 11.236, "b": 5.883, "c": 7.33, "beta": 100.43}, "sites": [["La", "4e", 0, 0.0864, 0.25], ["Y", "8f", 0.1625, 0.3889, 0.6529], ["Co", "8f", 0.1706, 0.1461, 0.0184]], "relaxed_in": "r²SCAN", "starting_structure": "a calculated one from the Alexandria database"}, "values": {"anisotropy_constant_MJ_per_m3": 0.07, "anisotropy_energy_meV_per_magnetic_atom": 0.026, "easy_axis": "[−0.29 0 1]", "hard_axis": "[1 0 0.89]", "direction_is_clear_of_the_k_point_error": true, "orbital_moments_μB": {"spins along [−0.29 0 1]": {"Y": -0.003, "Co": 0.051}, "spins along b": {"Y": 0.005, "Co": 0.049}}}, "ground_state": {"method": "r²SCAN", "program": "dft", "energy_above_hull_meV_per_atom": 113, "magnetic_order": "antiferromagnetic"}, "notes_on_the_results": {"notes": ["In the calculated order, spins are parallel out to 2.22 Å, and opposed in all of the Co–Co pairs at 4.05 Å and in none at 4.16 Å. The real crystal's pattern can be another.", "Spin–orbit coupling is added to the collinear state by second variation. In r²SCAN the spin moments within atomic spheres are Co ±1.15 μB.", "The easiest direction is [−0.29 0 1]. Spins along b cost 0.0260 meV per magnetic atom more, and along [1 0 0.89], the hardest, 0.0846. The barrier between the first two is K = 0.070 MJ/m³, to within about 0.013 from the k-points and how they are summed.", "In meV per magnetic atom, the energy along b less that along [−0.29 0 1] is made of +0.0173 from spin–orbit coupling in second variation with smearing, +0.0098 from removing the smearing and −0.0011 from the dipolar fields between the atoms (without a sample's shape). Half the change in each element's spin–orbit energy is La +0.0073, Y −0.0027, Co +0.0144. That splits what two elements cause together equally between them, and would add up to the first part if second order were exact. The shares leave out what removing the smearing adds, so they are at best a rough guide to which element causes the anisotropy.", "Orbital moments are means over a site's atoms, projected on orthogonalised (Löwdin) atomic orbitals, in second variation, and positive where parallel to the atom's spin.", "The dipolar part is summed over the spin density of the run without spin–orbit coupling. It leaves out each atom's field on itself, taking an atom to be all the points that lie nearest to it. With touching spheres as the atoms, it would be −0.0006 meV per magnetic atom, in place of −0.0011.", "In its projected form, r²SCAN sees the spin density only along the direction that is being tested, so a tilt of the spins away from that direction has no exchange field. Symmetry lets the spins cant when they lie along some of these directions. The projected form leaves out the energy of that canting, which can exceed the whole anisotropy, and reverse its sign.", "The finest k-mesh has 1,536 points. The directions' energies are summed on it by tetrahedra, which have no smearing but converge more slowly with the k-mesh. The density, the spin and orbital moments and the elements' shares have a Gaussian smearing of 0.1 eV. The PAW data and the cutoff, of 561 eV, are the defaults of the DFT code."]}, "run_times": {"this_property": ["r²SCAN single point (10 atoms, 192 k-points, spin-polarised): 61 s on 8 vCPUs (Intel Xeon).", "NumPy and SciPy, dipolar sum over the spin density: 4 s on 8 vCPUs (Intel Xeon).", "r²SCAN single point with force-theorem magnetic anisotropy, continued from the converged state (10 atoms, 192 k-points, 1,536-point k-mesh for the non-self-consistent bands, spin-polarised): 8.9 min on 8 vCPUs (Intel Xeon).", "Together these used 80 vCPU-minutes."]}}